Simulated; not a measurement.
{"material": "amorphous Sb₁₀Te₉₀", "nominal_atomic_percent": {"Sb": 10.0, "Te": 90.0}, "how_its_cells_were_made": "A learned potential (a NEP) cooled 6 melts of about 100 atoms (starting temperature 1200 K) at 0.7 to 6.3 K/ps, under 0.3 GPa, and another, PET-MAD, annealed them. VASP, in r²SCAN+rVV10 without spin, then relaxed each glass's atoms and volume at 0 K. The melts were cooled under a load, which was chosen to bring six trial glasses near their measured densities. So fast a quench leaves more disorder than a real glass has, and the composition may really crystallise or unmix.", "cell": "Number 2 of 5. One cell's values scatter about the glass's.", "atoms_in_the_cell": {"Sb": 10, "Te": 90}, "structure": {"method": "A learned potential's quench, last relaxed in r²SCAN+rVV10 by our DFT code.", "cubic_cell_side_angstrom": 15.398, "positions_angstrom": {"Sb": [[4.1, 5.52, 8.16], [12.85, 7.73, 11.87], [4.8, 3.54, 12.27], [4.21, 13.61, 6.73], [11.48, 4.93, 5.56], [9.29, 3.18, 10.63], [2.02, 1.94, 6.63], [6.09, 3.99, 0.83], [14.25, 3.1, 11.01], [0.06, 7.29, 1.13]], "Te": [[5.18, 13.12, 1.34], [2.79, 12.77, 11.0], [14.53, 12.63, 1.41], [5.45, 1.7, 2.7], [14.33, 10.05, 12.59], [14.72, 12.32, 8.91], [8.8, 13.92, 2.52], [2.49, 10.08, 12.11], [2.38, 9.91, 7.37], [7.73, 10.13, 2.34], [14.29, 0.68, 9.46], [8.42, 13.14, 8.51], [7.62, 2.94, 13.9], [4.27, 3.49, 6.12], [10.93, 10.5, 15.18], [10.93, 0.79, 4.16], [14.33, 13.57, 6.43], [2.71, 1.69, 2.71], [6.66, 3.91, 9.37], [8.88, 4.02, 4.79], [11.87, 2.16, 12.22], [13.88, 1.33, 0.73], [2.73, 13.32, 14.18], [10.9, 2.14, 1.76], [8.4, 0.84, 6.99], [11.62, 15.12, 9.48], [7.89, 12.21, 5.79], [0.49, 1.36, 14.15], [8.11, 6.86, 7.49], [13.15, 4.58, 3.36], [4.72, 6.25, 2.88], [13.75, 10.84, 3.59], [7.2, 6.88, 10.54], [3.48, 9.89, 0.59], [5.06, 10.09, 13.52], [5.26, 12.52, 9.81], [11.59, 13.6, 6.52], [6.79, 6.8, 14.91], [7.84, 10.74, 15.09], [6.36, 14.42, 4.96], [11.67, 9.42, 7.8], [10.46, 2.42, 8.15], [11.22, 11.74, 4.27], [8.43, 0.63, 0.75], [12.62, 6.85, 1.64], [0.21, 4.08, 7.28], [14.42, 5.77, 13.34], [9.12, 9.04, 6.1], [3.95, 0.4, 10.99], [3.48, 7.05, 0.45], [9.19, 5.42, 14.18], [9.27, 4.56, 2.16], [11.45, 13.25, 1.44], [4.97, 10.81, 6.52], [8.49, 14.95, 11.43], [1.56, 6.51, 7.1], [11.73, 14.71, 14.44], [12.04, 4.05, 14.29], [1.7, 6.86, 12.72], [0.52, 4.51, 1.29], [10.85, 7.83, 4.03], [14.44, 9.57, 8.67], [6.36, 1.11, 8.97], [2.56, 13.97, 1.63], [8.75, 10.72, 9.95], [10.56, 5.72, 10.33], [3.61, 3.75, 14.86], [7.53, 7.35, 2.61], [2.6, 8.43, 9.78], [12.94, 4.84, 9.12], [0.26, 14.17, 13.25], [10.14, 13.01, 12.8], [2.13, 13.59, 4.92], [13.81, 9.99, 15.28], [5.75, 15.38, 15.16], [13.15, 8.42, 5.63], [6.12, 9.79, 10.35], [5.63, 7.04, 6.24], [14.89, 15.17, 2.81], [4.44, 10.39, 3.57], [6.2, 13.95, 12.65], [1.7, 10.56, 4.07], [5.3, 6.41, 12.52], [12.96, 2.3, 5.45], [2.26, 4.55, 11.08], [10.53, 8.25, 13.39], [2.05, 1.81, 9.53], [2.16, 4.43, 3.55], [12.21, 12.61, 10.74], [0.85, 7.76, 3.8]]}}, "density": {"method": "The volume that VASP's r²SCAN+rVV10 gave after the learned potential's quench.", "known_error": "It was about 4% under the measured density in 32 chalcogenide glasses and films.", "g_per_cm3": 5.78}, "thermal_conductivity": {"method": "Calculated by the harmonic theory of Allen and Feldman, in r²SCAN+rVV10 without spin, by our plane-wave PAW DFT code. That relaxed the cell's atoms again at its volume, to 0.003 eV/Å, and found its force constants by perturbation theory, at 300 eV and Γ. They were interpolated to 4×4×4 wavevectors, with the long-ranged forces of the Born charges. A mode's diffusivity sums its couplings to the others by the heat flux, and we gave that sum's delta function a Gaussian's standard deviation of 0.25 meV, which is four spacings of the lower half of the modes. The modes have Bose–Einstein statistics, and the structure is frozen at every temperature. Anharmonicity, the long free paths of sound waves, any electrons' heat and a film's interfaces are left out.", "known_error": "It usually reads low, and it failed its check on changes. For about 35 chalcogenide glasses and films at room temperature, it gave a median of about 0.75 of the measured value, and 0.6 to 1.15 for eight in ten. Most bulk selenides read about 0.7, as did Ge₂Sb₂Te₅, the best-measured film, while one laboratory's films and two Te-rich glasses mostly read high. It followed the changes among bulk Ge–Ga–Se glasses, but among like tellurides it did worse than assuming none. Other temperatures are unchecked, and many such glasses soften or crystallise below 600 K.", "cautions": ["Some of these results are doubtful; see the notes after them."], "at_300_k_w_per_m_k": 0.148, "along_x_y_and_z_at_300_k_w_per_m_k": [0.157, 0.146, 0.143], "by_temperature_w_per_m_k": {"100 K": 0.14, "150 K": 0.145, "200 K": 0.147, "250 K": 0.148, "300 K": 0.148, "400 K": 0.149, "500 K": 0.149, "600 K": 0.149}, "notes_on_the_results": {"cautions": ["In this cell, some interpolated modes away from Γ are imaginary, and are left out."]}}, "dielectric_response": {"method": "Perturbation theory in r²SCAN+rVV10 by our DFT code, on one shifted k-point, with the ions' part from the harmonic modes at Γ. One soft mode can dominate that part in a cell.", "known_error": "These weren't checked against measurements, and defect levels in a quenched cell's gap can inflate them. In 99 chalcogenide cells the electronic constant was a median 6% above that of a method in VASP, and the static one 9%. In this cell, the program warned that the k-points may be too few for this response.", "electronic_dielectric_constant": 25.5, "static_dielectric_constant": 77.6, "mean_born_charges_e": {"Sb": 3.18, "Te": -0.35}}, "notes_on_the_results": {"remarks": ["5 of the 6 melts showed Bragg peaks at first, and ended amorphous only when cooled again, faster.", "One melt gave no relaxation. The relaxation stalled."]}, "run_times": ["r²SCAN+rVV10 relaxation, perturbation theory with a field and Allen–Feldman sums in our DFT code (100 atoms): 3,828 s on 16 vCPUs (AMD EPYC)."]}